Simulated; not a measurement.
{"formula": "NbFeSb", "space_group": "F-43m", "property": "point defect", "of": {"defect": "N on Sb's site"}, "method": {"name": "r²SCAN supercell at one k-point, searched from several starting structures in PBEsol, corrected for its size, and set against HSE06's band edges", "program": "VASP 6.6.1, with our DFT code for the band edges and the permittivity, and pydefect 0.10.1 for the correction"}, "notes": ["An electron that might trap itself beside it wasn't sought. Only the nearest neighbours are listed, so longer bonds may be left out."], "caution": "Some of these results are doubtful; see the notes after them.", "structure": {"cell": {"a": 5.925}, "sites": [["Nb", "4a", 0, 0, 0], ["Fe", "4c", 0.25, 0.25, 0.25], ["Sb", "4b", 0.5, 0.5, 0.5]], "relaxed_in": "r²SCAN", "starting_structure": "a calculated one from the Materials Project"}, "values": {"stable_charges": null, "transition_levels": null, "formation_energy_with_fermi_level_at_valence_band_top_eV": null, "formation_energy_with_fermi_level_in_mid_gap_eV": null}, "ground_state": {"method": "r²SCAN", "program": "our DFT code", "energy_above_hull_meV_per_atom": 0, "magnetic_order": "none"}, "notes_on_the_results": {"notes": ["Charges from +4 to −2 were calculated, in a supercell of 48 atoms whose images lie 10.3 Å apart. There, at one mean-value k-point, away from Γ, VASP relaxed 32 defect structures with PBEsol, and then, with r²SCAN, the best at each charge that the defect held. A relaxation stops, often at its first step in the second functional, once it is predicted to gain under 4 meV more in the first or 8 meV in the second, and that gain is counted. One that runs out of steps may have up to 50 meV left. The size correction (after Kumagai and Oba) uses a static permittivity of 41.", "The band edges are HSE06's, by our DFT code, 1.3 eV apart. Aligned by the mean electrostatic potential, HSE06's valence-band top lies 0.39 eV below r²SCAN's, and its conduction-band bottom 0.14 eV above r²SCAN's, whose gap is 0.73 eV with the supercell's settings. These values leave out spin–orbit coupling, which hardly changes the ground state's gap. Unless it is said below, a deep level stays put while those edges move, so its depth changes by that edge's shift.", "The defect's levels aren't settled, since not every starting structure settled in the search for a distortion that traps a hole there.", "What follows is what came out all the same, and none of it is settled. As the Fermi level rises through the gap, the defect's charge goes from +3 to 0, then −1, then −2. (+3/0) lies 0.50 eV above the valence-band top and 0.76 eV below the conduction-band bottom. It takes more than one electron at once (negative U), and there the charge +2 lies 0.32 eV higher and +1 lies 0.32 eV higher. (0/−1) lies 0.82 eV above the valence-band top and 0.45 eV below the conduction-band bottom. (−1/−2) lies 1.08 eV above the valence-band top and 0.18 eV below the conduction-band bottom.", "At a charge of 0, it has 2 Fe at 1.86 Å and 5 Nb at 2.29 to 2.96 Å, where Sb had 4 Fe at 2.57 Å and 6 Nb at 2.96 Å (of which 1 Nb is now 3.62 Å away and 2 Fe are now 3.20 Å away), and lies 0.8 Å off the site. At a charge of −1, with one unpaired electron and 52% of the atoms' spin on two Fe, it has 2 Fe at 1.88 Å and 5 Nb at 2.14 to 3.02 Å, where Sb had 4 Fe at 2.57 Å and 6 Nb at 2.96 Å (of which 1 Nb is now 3.79 Å away and 2 Fe are now 3.33 Å away), and lies 1.0 Å off the site. At a charge of −2, it has 2 Fe at 1.92 Å and 5 Nb at 1.99 to 3.07 Å, where Sb had 4 Fe at 2.57 Å and 6 Nb at 2.96 Å (of which 1 Nb is now 3.94 Å away and 2 Fe are now 3.45 Å away), and lies 1.1 Å off the site. At a charge of +3, with one unpaired electron and 49% of the atoms' spin on two Fe, it has 3 Fe at 1.85 to 1.99 Å and 3 Nb at 2.28 to 2.94 Å, where Sb had 4 Fe at 2.57 Å and 6 Nb at 2.96 Å (of which 3 Nb are now 3.25 to 3.77 Å away and 1 Fe is now 3.32 Å away), and lies 0.8 Å off the site, and one Fe atom has moved 1.1 Å towards the defect's site.", "Formation energy, not settled: 6.52 eV with the Fermi level in mid-gap (5.02 eV at the valence-band top and 5.89 eV at the conduction-band bottom), under the conditions of growth that favour the defect most, with chemical potentials, counted from the elements at 0 K, of −2.09 eV for N and −0.19 eV for Sb, in equilibrium with elemental Fe and solid NbN from the Materials Project.", "At a charge of −1 the defect can capture a hole from the valence-band top, which frees 0.82 eV. Its luminescence isn't settled, since its levels aren't, so these numbers are only for information. The atoms then move, by 1.1 amu^½ Å in mass-weighted distance, and give 0.19 eV to phonons, so the emission peaks at 0.63 eV. Of that relaxation, 0.03 eV is the correction for the cell's size, mostly for the ions' polarisation beyond it. The motion and its forces are only those within the cell. By the forces that set off that motion, the phonons' mean energy is 47 meV, and so the Huang–Rhys factor is 4.1. That makes the band 0.22 eV wide at half its height in the cold, and 0.26 eV at 300 K. The two states' parabolas cross 0.51 eV up, which is the classical barrier to capture without light. Any error in HSE06's gap passes into these energies.", "That near the conduction-band bottom, and at so high a charge, (−1/−2) may not lie in the gap at all, given the error of the correction for the cell's size. Not every starting structure settled in the search for a distortion that traps a hole at a charge of 0, so a lower state at a charge of +1 may have been missed.", "These further numbers aren't settled. A state at a charge of +4 isn't counted, since a carrier is too loosely held for this method to be trusted on its energy. If it is counted, then by r²SCAN's own states, at +4, +3, +2, +1, 0, −1 and −2, (+4/+3) lies 0.06 eV above the valence-band top. A carrier in a wide orbital is counted from its band edge there, and moves with it from r²SCAN to HSE06. The energy of so spread a hole depends on the cell. At its one k-point, the perfect crystal's highest filled level lies 0.20 eV below the valence-band top.", "The remaining notes are on the crystal's structure and ground state.", "Without spin–orbit coupling, a narrow gap in r²SCAN of a compound of Sb, Te, Hg or Tl can be too wide as well as too narrow."], "on_the_method": {"known_error": "This sort of defect wasn't checked systematically, but donors' levels deeper than 0.1 eV were 0.4 eV from measured ones on average, and anion vacancies' 0.6 eV; formation energies were 0.5 eV off for Schottky and Frenkel pairs, nearly all in halides, and a like calculation of neutral oxygen vacancies was 0.8 eV off."}}, "run_times": {"this_property": ["Our DFT code, r²SCAN single point (3 atoms, 6×6×6 k-mesh): 4 s on 4 vCPUs (AMD EPYC).", "Our DFT code, HSE06 single point with band energies (3 atoms, 7×7×7 k-mesh, bands at 4 k-points): 35 s on 16 vCPUs (AMD EPYC).", "Our DFT code, r²SCAN single point with band energies (3 atoms, 7×7×7 k-mesh, bands at 4 k-points): 4 s on 4 vCPUs (AMD EPYC).", "Our DFT code, r²SCAN DFPT Γ-point phonons, permittivity and Born charges with their ground state (3 atoms, 432 k-points, further k-points of its own for the field's response): 15 s on 4 vCPUs (AMD EPYC).", "pydefect, finite-size charge corrections, 36 runs: 2 to 4 s each on 4 vCPUs, summing to 82 s.", "Its runs, timed or not, include those on the perfect crystal, and any on an element, but not those behind its hull of competing phases."]}}